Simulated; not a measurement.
{"formula": "Ba2CaBi2", "space_group": "Cmc2_1", "property": "point defect", "of": {"defect": "Te on Bi's site", "site": ["Bi", "4a", 0, 0.1762, 0.7428]}, "method": {"name": "HSE06 supercell at one k-point, with the atoms held where r²SCAN+rVV10 left them after a search in PBEsol, and corrected for its size", "program": "VASP 6.6.1, with our DFT code for the band gap and the permittivities, and pydefect 0.10.1 for the correction"}, "notes": ["Charges from +1 to −1 were calculated, in a supercell of 50 atoms whose images lie 13.2 Å apart. There, at one mean-value k-point, away from Γ, VASP relaxed eleven defect structures with PBEsol, and then, with r²SCAN+rVV10, the best at each charge that the defect held. A relaxation stops, often at its first step in the second functional, once it is predicted to gain under 4 meV more in the first or 8 meV in the second, and that gain is counted. One that runs out of steps may have up to 50 meV left. The size correction (after Kumagai and Oba) uses a static permittivity of 14.4 to 15.3 by axis. Of two sites it is on the one that is lowest at a charge of +1, by 0.06 eV in PBEsol. Its other charges were started only there, and on another site its levels may differ.", "Only the nearest neighbours are listed, so longer bonds may be left out.", "A shallow level's depth isn't the hybrid's own, since the model takes its mass and permittivity from the study in r²SCAN.", "The remaining notes are on the crystal's structure and ground state.", "Without spin–orbit coupling, the gap in r²SCAN+rVV10 of a compound of Pb, Bi or Po can be far wider than the real one, as it is in PbTe and Bi₂Te₃.", "With spin–orbit coupling a gap in r²SCAN+rVV10 is usually too narrow, so it needn't be nearer the real one than the gap without."], "caution": "Some of these results are doubtful; see the notes after them.", "values": {"host_band_gap_eV": 1.36, "stable_charges": [1, 0], "transition_levels": [{"charges": "+1/0", "above_valence_band_eV": 1.34, "below_conduction_band_eV": 0.02, "kind": "shallow donor"}]}, "structure": {"cell": {"a": 5.169, "b": 19.292, "c": 8.694}, "sites": [["Ba", "4a", 0, 0.0361, 0], ["Ba", "4a", 0, 0.2018, 0.3338], ["Ca", "4a", 0, 0.404, 0.1521], ["Bi", "4a", 0, 0.1762, 0.7428], ["Bi", "4a", 0, 0.438, 0.7903]], "relaxed_in": "r²SCAN+rVV10", "starting_structure": "a calculated one from the Alexandria database"}, "ground_state": {"method": "r²SCAN+rVV10", "program": "our DFT code", "energy_above_hull_meV_per_atom": 1, "magnetic_order": "none"}, "notes_on_the_results": {"notes": ["VASP then ran HSE06 on two of the defect's structures and on the perfect cell, with the atoms held. Those are the states that were stable in r²SCAN or might become so, and the hybrid hasn't tested any other charge. The valence-band top is the perfect cell's highest level, moved by r²SCAN's step from its k-point to the true top, and the gap of 1.4 eV is HSE06's by our DFT code. These values leave out spin–orbit coupling, which narrows the ground state's gap by 0.37 eV.", "As the Fermi level rises through the gap, the defect's charge goes from +1 to 0. (+1/0) is shallow: no deeper state of its electron was found, and a hydrogen-like model with a calculated band mass of 0.35 free-electron masses binds it by roughly 0.022 eV. No negative state was found to be stable in the gap.", "Counting from the valence-band top, the study from r²SCAN+rVV10's energies, in the same gap, has (+1/0) shallow, about 0.022 eV from the conduction-band bottom by a hydrogen-like model.", "At a charge of +1, it has 2 Ca at 3.10 Å and 4 Ba at 3.55 to 3.67 Å, where Bi had 2 Ca at 3.11 Å and 4 Ba at 3.51 to 3.59 Å.", "In HSE06 some of the charge is in a band at a charge of 0, so that state is left out.", "At a charge of −1 the extra electrons spread widely from each of the search's usual starting structures that settled in PBEsol, whose conduction band lies too low. So four distorted starting structures were relaxed again at a k-point where that band lies 0.19 eV higher. None gave a settled structure with those electrons localised in the gap. A DX centre isn't ruled out.", "These further numbers aren't settled. A state at a charge of 0 isn't counted, since some of the charge is in a band. If it is counted, then by HSE06's own states, at +1 and 0, (+1/0) lies 0.17 eV inside the conduction band. The energy of so spread an electron depends on the cell. At its one k-point, the perfect crystal's lowest empty level lies 0.36 eV above the conduction-band bottom, and the electron gains up to 0.06 eV by exchange with itself."], "on_the_method": {"known_error": "Twenty donors' levels were 0.13 eV from measured ones on average, but the eight deeper than 0.1 eV were 0.3 off and the worst 1.2."}}, "run_times": {"this_property": ["Our DFT code, r²SCAN single point, 2 runs (10 atoms): 14 s (24 k-points) and 33 s (120 k-points) on 4 vCPUs (AMD EPYC).", "Our DFT code, r²SCAN single point with band energies, 2 runs (10 atoms, 24 k-points): 16 s (bands at 8 k-points) and 36 s (bands at 49 k-points) on 4 vCPUs (AMD EPYC).", "Our DFT code, HSE06 single point with band energies (10 atoms, 48 k-points, bands at 1 k-point): 1.8 min on 32 vCPUs (AMD EPYC).", "Our DFT code, r²SCAN single point with band energies (10 atoms, 48 k-points, bands at 4 k-points): 19 s on 4 vCPUs (AMD EPYC).", "Our DFT code, r²SCAN DFPT Γ-point phonons, permittivity and Born charges with their ground state (10 atoms, 48 k-points, 324-point k-mesh for the density and further k-points of its own for the field's response): 2.6 min on 16 vCPUs (AMD EPYC).", "pydefect, finite-size charge corrections, 11 runs: 2 to 3 s each on 4 vCPUs, summing to 27 s.", "Its runs, timed or not, include those on the perfect crystal, and the semilocal search for the defect's structures."]}}